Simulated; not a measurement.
{"formula": "CsIOF4", "space_group": "Pnma", "property": "effective masses", "method": {"name": "r²SCAN without spin–orbit coupling or phonons, as the bare bands' conductivity masses, averaged over each edge's carriers at 300 K", "program": "The DFT code and BoltzTraP2 26.3.1"}, "notes": ["A carrier's mass is the harmonic mean over directions.", "The distance to the next band is the least at one k-point, among the states within 0.1 eV of the edge.", "Spin–orbit coupling on its heavy atoms can change the masses markedly.", "Values are capped at 50 mₑ. A heavier mass is only rough, and the interpolation's noise can make it far too light.", "Coordinates of k are in the reciprocal axes of the conventional cell.", "The remaining notes are on the crystal's structure and ground state.", "The gap of a halide in r²SCAN is typically 25 to 35% too narrow, by our tests.", "With spin–orbit coupling a gap in r²SCAN is usually too narrow, so it needn't be nearer the real one than the gap without."], "caution": "Some of these results are doubtful; see the notes after them.", "values": {"electron_mass_mₑ": 3.1, "electron_masses_by_direction_mₑ": {"along a": 1.7, "along b": 2.7, "along c": "over 50"}, "electron_density_of_states_mass_mₑ": 5.1, "effective_density_of_conduction_states_at_300_K_per_cm3": 2.9e+20, "conduction_bottom_at": "zone-boundary point k = (0, 0.5, 0.5)", "distance_to_the_next_conduction_band_eV": 0.0, "hole_mass_mₑ": 18, "hole_masses_by_direction_mₑ": {"along b": 9.3, "along a": 20, "along c": "over 50"}, "hole_density_of_states_mass_mₑ": 19, "effective_density_of_valence_states_at_300_K_per_cm3": 2e+21, "valence_top_at": "zone-boundary point k = (0, 0.5, 0.5)", "distance_to_the_next_valence_band_eV": 0.0}, "structure": {"cell": {"a": 6.166, "b": 6.057, "c": 15.399}, "sites": [["Cs", "4c", 0.2147, 0.25, 0.102], ["I", "4c", 0.2278, 0.25, 0.8378], ["O", "4c", 0.4877, 0.25, 0.6012], ["F", "8d", 0.098, 0.0162, 0.7613], ["F", "8d", 0.1529, 0.5207, 0.4159]], "relaxed_in": "r²SCAN", "starting_structure": "a measured one from the Crystallography Open Database"}, "ground_state": {"method": "r²SCAN", "program": "dft", "energy_above_hull_meV_per_atom": 0, "magnetic_order": "none"}, "notes_on_the_results": {"notes": ["Electrons, whose edge lies at the zone-boundary point k = (0, 0.5, 0.5): 1.71 mₑ along a, 2.74 along b and 110 along c, with a harmonic mean of 3.13. Their density-of-states mass, with all bands and valleys, is 5.06 mₑ. Two bands meet at the edge.", "Holes, whose edge lies at the zone-boundary point k = (0, 0.5, 0.5): 9.29 mₑ along b, 20.2 along a and 80 along c, with a harmonic mean of 17.7. Their density-of-states mass, with all bands and valleys, is 18.6 mₑ. Two bands meet at the edge."], "on_the_method": {"known_error": "We have no test on bands as narrow as its electrons' and holes', whose masses depend strongly on the functional, and whose real carriers often hop as small polarons."}}, "run_times": {"this_property": ["r²SCAN single point with band energies, 5 runs (28 atoms, 18 k-points): from 16 s (bands at 27 k-points) to 83 s (bands at 320 k-points) on 16 vCPUs (AMD EPYC), summing to 3.2 min.", "r²SCAN single point with band energies (28 atoms, 18 k-points, bands at 1 k-point): 20 s on 4 vCPUs (AMD EPYC).", "BoltzTraP2, band interpolation and Boltzmann transport (28 atoms, 18 bands, 211 irreducible k-points): 5 s on 4 vCPUs (AMD EPYC).", "Together these used 53 vCPU-minutes."]}}